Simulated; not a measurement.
{"formula": "VMnGa", "space_group": "I4mm", "property": "relaxed structure and formation energy", "method": {"name": "r²SCAN", "program": "dft", "known_error": "On magnetic metals in our tests, it missed measured formation enthalpies by 0.08 eV per atom and volumes by 2% on average. Its competing phases and elements may have used any of our builds. Put on one zero, their energies agreed within 0.13 meV per atom in nine of ten, but about one magnetic run in fifty ended in another state."}, "notes": ["A learned potential took the relaxation's first steps, and DFT finished it. No distortion of lower symmetry was looked for, except any that an order of spins or orbitals brings, so the crystal may be unstable against one.", "The hull is built from a list of measured and predicted phases of these elements, in the same method. Most of those were relaxed by a learned potential and then loosely by DFT, which in a few left the potential's cell as it was.", "In our tests the cohesive energies of 22 transition metals missed by 0.4 eV per atom on average, and a compound carries its elements' errors in proportion.", "The states at the Fermi level are averaged over about 0.1 eV.", "The formation energy is relative to bcc V, antiferromagnetic δ-Mn (lower in r²SCAN than its usual form) and α-Ga.", "Our list of phases has no other structure of this formula, so none was compared.", "r²SCAN can give a metal moments that are too large, or that the real one lacks, and can choose the wrong order.", "r²SCAN's large moments on V or Mn made several metals' volumes over 5% too large in our tests."], "structure": {"cell": {"a": 3.21, "c": 8.241}, "sites": [["V", "2a", 0, 0, 0], ["Mn", "2a", 0, 0, 0.3387], ["Ga", "2a", 0, 0, 0.6694]], "relaxed_in": "r²SCAN", "before_relaxation": {"source": "a calculated one from the Alexandria database", "space_group": "I4mm", "cell": {"a": 3, "c": 8.537}, "sites": [["V", "2a", 0, 0, 0], ["Mn", "2a", 0, 0, 0.3633], ["Ga", "2a", 0, 0, 0.6863]]}}, "values": {"formation_energy_eV_per_atom": -0.313, "energy_above_hull_meV_per_atom": 0, "cohesive_energy_eV_per_atom": 3.89, "band_gap_eV": 0.0, "states_at_fermi_level_per_eV_per_atom": 0.28, "unenhanced_sommerfeld_coefficient_mJ_per_K2_per_mol_of_atoms": 0.66, "density_g_per_cm3": 6.87, "volume_Å3_per_atom": 14.15, "magnetic_order": "ferrimagnetic", "kind_of_order_is_decided_in_this_method": true, "net_moment_μB_per_formula_unit": 0.97, "dimensions_of_bonding": 3, "is_polar": true, "nearest_neighbours_Å": {"V–Mn": 2.63, "Mn–Ga": 2.66}, "neighbours": {"V": "5 Mn (4 at 2.63 and 1 at 2.79 Å), 5 Ga (4 at 2.66 and 1 at 2.72 Å) and 4 V at 3.21 Å", "Mn": "5 V (4 at 2.63 and 1 at 2.79 Å) and 5 Ga (4 at 2.66 and 1 at 2.72 Å)", "Ga": "5 Mn (4 at 2.66 and 1 at 2.72 Å) and 5 V (4 at 2.66 and 1 at 2.72 Å)"}, "shortest_distances_of_other_pairs_Å": {"Mn–Mn": 3.21, "Ga–Ga": 3.21}, "lowest_mixture_of_other_formulas": [{"formula": "Mn2VGa", "space_group": "Fm-3m", "share_of_atoms": 0.667, "formation_energy_eV_per_atom": -0.311, "structure_is_from": "the Materials Project"}, {"formula": "VGa", "space_group": "P4/mmm", "share_of_atoms": 0.333, "formation_energy_eV_per_atom": -0.301, "structure_is_by_analogy": true}], "energy_above_that_mixture_meV_per_atom": -5}, "notes_on_the_results": {"notes": ["It has no gap, as the valence and conduction bands overlap, by at least 0.27 eV."]}, "run_times": {"relaxation_and_ground_state": ["The learned potential PET-OMat, first guess at the structure, which DFT may not use (3 atoms): 7 s on 4 vCPUs (AMD EPYC).", "r²SCAN single point (3 atoms, 243 k-points, spin-polarised): 15 s on 4 vCPUs (Intel Xeon).", "r²SCAN relaxation, 2 runs (3 atoms, spin-polarised): 13 s (864 k-points, 3 steps) and 27 s (972 k-points, 7 steps) on 4 vCPUs (Intel Xeon).", "r²SCAN relaxation, 3 runs (spin-polarised): from 8 s (6 atoms, 448 k-points, 7 steps) to 16 s (3 atoms, 5,400 k-points, 4 steps) on 16 vCPUs, summing to 34 s.", "r²SCAN single point, 10 runs (spin-polarised, light settings): from 11 s (3 atoms, 864 k-points) to 39 s (12 atoms, 216 k-points) on 4 vCPUs (Intel Xeon), summing to 3.3 min.", "r²SCAN single point, 2 runs (spin-polarised): 11 s (12 atoms, 256 k-points, light settings) and 20 s (6 atoms, 2,700 k-points) on 16 vCPUs.", "r²SCAN single point with band energies, 2 runs (3 atoms, 5,400 k-points, spin-polarised): 10 s (bands at 399 k-points) and 22 s (bands at 1,392 k-points) on 16 vCPUs.", "r²SCAN single point with band energies, 3 runs (3 atoms, 5,400 k-points, spin-polarised): from 49 s (bands at 15 k-points) to 58 s (bands at 31 k-points) on 4 vCPUs (Intel Xeon), summing to 2.7 min.", "Together these used 54 vCPU-minutes."]}}